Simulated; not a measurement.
{"formula": "Y6Si2BiTe3", "space_group": "C2/m", "property": "optical response and colour of a metal", "method": {"name": "r²SCAN+rVV10", "program": "dft", "known_error": "In our tests on 21 metals, its reflectance near 633 nm missed the measured one by 4 percentage points in the median, but by 19 to 28 in copper, TiN and AuAl₂, and in an earlier test by 38 in VN."}, "notes": ["The spectrum is that of independent particles, without local fields or spin–orbit coupling. The free electrons' damping isn't calculated, but taken as 0.1 eV. The transitions between bands are smeared by 0.1 eV, and their lifetimes, which would smooth peaks and dips, are left out.", "A reflectance is a flat surface's at normal incidence, and the colour is that of its mirror reflection in daylight. They and ε are means over polarisations. The film is free-standing and has that mean ε, and the sunlight is AM1.5G. The sphere is far smaller than the wavelength, and a value for a range is a mean over photon energy.", "The lowest plasmon is taken as the first energy at which ε₁ rises through zero with an ε₂ under 2, or under 5 if that zero is sharp. The strongest peak of energy loss can lie far higher."], "structure": {"cell": {"a": 18.831, "b": 4.275, "c": 8.673, "beta": 103.77}, "sites": [["Y", "4i", 0.1694, 0, 0.1124], ["Y", "4i", 0.1746, 0, 0.5674], ["Y", "4i", 0.4872, 0, 0.745], ["Si", "4i", 0.3318, 0, 0.6638], ["Bi", "2a", 0, 0, 0], ["Te", "2c", 0, 0, 0.5], ["Te", "4i", 0.3375, 0, 0.1659]], "relaxed_in": "r²SCAN+rVV10", "starting_structure": "a calculated one from the Alexandria database"}, "values": {"unscreened_plasma_energy_of_free_electrons_eV": 2.89, "least_unscreened_plasma_energy_over_polarisations_eV": 2.62, "polarisation_of_plasmon_and_onset": "in the direction in which the crystal conducts best", "lowest_plasmon_eV": 0.77, "interband_onset_eV": 0.88, "width_of_clear_window_above_plasmon_eV": 0.1, "reflectance_percent": {"450 nm": 34, "550 nm": 35, "633 nm": 38, "650 nm": 39}, "permittivity_at_633_nm": {"ε1": 6.5, "ε2": 11}, "interband_ε2": {"0.5 eV": 0.48, "0.75 eV": 0.3, "1 eV": 1.5, "1.25 eV": 6.9, "1.5 eV": 12, "2 eV": 10, "3 eV": 9.1, "5 eV": 10}, "colour_CIELAB": {"L*": 66, "a*": 1, "b*": 1, "C*": 2}, "sunlight_absorbed_by_an_opaque_piece_percent": 63, "daylight_through_a_10_nm_film_percent": 41, "width_of_hyperbolic_range_eV": 0.0, "absorption_of_a_small_sphere_in_water_um2_per_um3": {"400 to 700 nm": 13, "700 to 1350 nm": 3.9}, "mean_interband_ε2_from_800_to_2500_nm": 4.1}, "ground_state": {"method": "r²SCAN+rVV10", "program": "dft", "energy_above_hull_meV_per_atom": 11, "magnetic_order": "none"}, "notes_on_the_results": {"notes": ["The free electrons' plasma energy is 2.89 eV (3.1 along b, 2.9 at 51° from c and 2.6 at 37° from a). The plasmon is given for light polarised in the direction in which the crystal conducts best. With the transitions between bands, the lowest plasmon lies at 0.77 eV, where that polarisation's ε₁ rises through zero and ε₂, with the free electrons' part, is 2.5. With such a loss a zero counts only if its width is under a fifth of its energy, and this one's width is 0.10 eV, which depends on the assumed damping.", "Up to 8 eV, the mean ε₂ of the transitions between bands has local peaks of 12 at 1.6 eV and 11 at 4.8 eV. For light polarised in the direction in which the crystal conducts best, the ε₂ of the transitions between bands first reaches 1 at 0.88 eV. It stays under 1 from the plasmon up to 0.88 eV, which is a clear window of 0.10 eV.", "Between 0.5 and 5 eV, a small sphere of it in water absorbs with its most prominent peak at 0.69 eV, where its cross-section for each volume is 24 μm² per μm³ and ε is −3.3 + 2.4i for the polarisation that absorbs most. By 5 eV that cross-section has risen further, to 45. The sphere's plasmon needs ε₁ near −3.5 and a small ε₂.", "From 5.16 eV to 5.67 eV, ε₁ is negative for one polarisation and positive for another. But to count as hyperbolic it has to be larger in size than ε₂ in both, and no such range is 0.05 eV wide. Within that stretch it comes nearest at 5.36 eV, where ε is −1.0 + 9.8i at 48° from a and 0.84 + 8.0i at 34° from c."]}, "run_times": {"this_property": ["r²SCAN+rVV10 single point with independent-particle optics (12 atoms, 200 k-points, 100-point k-mesh for the optics, 193 bands, k·p interpolation between the k-points): 53 s on 16 vCPUs (AMD EPYC)."]}}